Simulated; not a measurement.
{"formula": "La2CoCuGa", "space_group": "P2_1/m", "property": "electric field gradients and quadrupole couplings", "method": {"name": "r²SCAN", "program": "dft", "known_error": "In our tests on 74 crystals, none a known magnet or with a U, 83 quadrupole couplings lay typically 10% from the measured ones, but small ones can be far off, and in four salts with nearly degenerate d orbitals Fe's Mössbauer splittings were mostly 1.6 to 3 times too large."}, "notes": ["The gradients are for atoms at rest. Vzz is the tensor's principal value of largest size. A coupling is the size of eQVzz/h, for the isotope's tabulated quadrupole moment Q (Stone, IAEA, INDC(NDS)-0833, 2021). A site's number counts its element's sites in the structure's order.", "The gradients are those of the magnetic state, whose order, uneven filling of the orbitals or slight distortion can give a site a gradient or an asymmetry that the structure's symmetry forbids. Where it makes a site's atoms differ, the largest is given. An NQR line leaves out the hyperfine field of that order, which would split it.", "The remaining notes are on the crystal's structure and ground state.", "r²SCAN puts the magnetic metals Cr, Fe and Co too low in energy beside many of their compounds, so one that has been made can seem unstable, most of all where that element is among its competing phases.", "r²SCAN can give a metal moments that are too large, or that the real one lacks, and can choose the wrong order."], "caution": "Some of these results are doubtful; see the notes after them.", "structure": {"cell": {"a": 7.951, "b": 4.244, "c": 7.374, "beta": 112.71}, "sites": [["La", "2e", 0.1619, 0.25, 0.379], ["La", "2e", 0.2857, 0.25, 0.9252], ["Co", "2e", 0.9352, 0.25, 0.9439], ["Cu", "2e", 0.5862, 0.25, 0.3474], ["Ga", "2e", 0.5864, 0.25, 0.7087]], "relaxed_in": "r²SCAN", "starting_structure": "a calculated one from the Alexandria database"}, "values": {"sites": {"La1": {"Vzz_1e21_V_per_m2": 10.2, "asymmetry": 0.45, "isotope": "139La", "quadrupole_coupling_size_MHz": 50.8, "highest_NQR_line_MHz": 10.7}, "La2": {"Vzz_1e21_V_per_m2": 12.0, "asymmetry": 0.67, "isotope": "139La", "quadrupole_coupling_size_MHz": 59.6, "highest_NQR_line_MHz": 12.2}, "Co": {"Vzz_1e21_V_per_m2": -3.84, "asymmetry": 0.54, "isotope": "59Co", "quadrupole_coupling_size_MHz": 39.0, "highest_NQR_line_MHz": 8.09}, "Cu": {"Vzz_1e21_V_per_m2": 3.02, "asymmetry": 0.82, "Vzz_axis": "at 74° to its shortest bond (to Ga)", "isotope": "63Cu", "quadrupole_coupling_size_MHz": 16.0, "highest_NQR_line_MHz": 8.88}, "Ga": {"Vzz_1e21_V_per_m2": 4.8, "asymmetry": 0.81, "isotope": "69Ga", "quadrupole_coupling_size_MHz": 19.8, "highest_NQR_line_MHz": 11.0}}}, "ground_state": {"method": "r²SCAN", "program": "dft", "energy_above_hull_meV_per_atom": 88, "magnetic_order": "antiferromagnetic"}, "notes_on_the_results": {"notes": ["By Löwdin's projections, Cu's d orbitals hold 9.68 electrons, and dxy + dx²−y² − (dxz + dyz)/2 − dz² is +0.01, with z along the axis of Vzz. These counts move charge from anions to cations, so they compare only between sites with like neighbours, and to about 0.03 electron. A positive imbalance makes Vzz more positive, but uneven p orbitals, which aren't counted, often outweigh it.", "At La1, La2, Co and Ga, a coarser mesh of k-points may change the gradient by up to a quarter, or by 0.04 × 10²¹ V/m² where it is small.", "Where the asymmetry is near 1, Vzz's sign and axis say little."]}, "run_times": {"this_property": ["r²SCAN single point with electric field gradients, 2 runs (20 atoms, spin-polarised): 97 s (192 k-points) and 3.0 min (440 k-points) on 16 vCPUs (AMD EPYC).", "r²SCAN single point (20 atoms, 192 k-points, spin-polarised): 2.4 min on 16 vCPUs (AMD EPYC).", "Together these used 1.9 vCPU-hours."]}}